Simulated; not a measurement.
{"formula": "AgZr2(PO4)3", "space_group": "R-3c", "property": "elastic stiffness", "method": {"name": "r²SCAN, from the stresses under strains of about 1% with the atoms relaxed, at 0 K", "program": "dft", "known_error": "In our tests of r²SCAN on semiconductors and insulators without moments, the bulk modulus was typically 6% from the measured one (167 crystals), and the shear modulus 4%, mostly too high (57)."}, "notes": ["The constants are the independent ones, in Voigt's notation, with x along a and y in the plane of a and b.", "The first three moduli are a polycrystal's, as Hill's means of Reuss's and Voigt's bounds, and they give the sound speeds and the Debye temperature. The hydrostatic bulk modulus is a single crystal's, in the limit of zero pressure. The minimum conductivity is Cahill's estimate of what vibrations alone would carry in the same solid fully disordered, at high temperature, and isn't the crystal's.", "An elastically stable crystal can still have unstable vibrations.", "The remaining notes are on the crystal's structure and ground state.", "r²SCAN puts Cu's and Ag's filled d levels too high, so such a compound's gap is typically 0.8 to 1.5 eV too narrow, and can close."], "values": {"bulk_modulus_GPa": 118, "shear_modulus_GPa": 45.2, "young_modulus_GPa": 120, "poisson_ratio": 0.33, "elastically_stable": true, "elastic_constants_GPa": {"C11": 194, "C12": 97.3, "C13": 86.1, "C33": 150, "C44": 47.3, "C14": -11.4}, "density_g_per_cm3": 3.68, "hydrostatic_bulk_modulus_GPa": 117, "bulk_modulus_bounds_GPa": [117, 120], "shear_modulus_bounds_GPa": [43.9, 46.4], "universal_anisotropy_index": 0.3, "bulk_over_shear_modulus": 2.62, "young_moduli_along_x_y_z_GPa": [123, 123, 98.6], "linear_compressibilities_along_x_y_z_per_TPa": [2.21, 2.21, 4.14], "longitudinal_sound_speed_km_per_s": 6.96, "transverse_sound_speed_km_per_s": 3.5, "mean_sound_speed_km_per_s": 3.93, "debye_temperature_K": 480, "minimum_lattice_thermal_conductivity_W_per_m_K": 1.3}, "structure": {"cell": {"a": 8.877, "c": 22.802}, "sites": [["Ag", "6b", 0, 0, 0], ["Zr", "12c", 0, 0, 0.1449], ["P", "18e", 0.2896, 0, 0.25], ["O", "36f", 0.0156, 0.1992, 0.1951], ["O", "36f", 0.0248, 0.1957, 0.9127]], "relaxed_in": "r²SCAN", "starting_structure": "a calculated one from the Materials Cloud three-dimensional crystals database, as copied in the data set Massive Atomic Diversity"}, "ground_state": {"method": "r²SCAN", "program": "dft", "energy_above_hull_meV_per_atom": 0, "magnetic_order": "none"}, "run_times": {"this_property": ["r²SCAN relaxation in a fixed cell for the elastic constants, 5 runs (36 atoms, 50 k-points): from 20 s (3 steps) to 80 s (6 steps) on 16 vCPUs, summing to 3.6 min."]}}